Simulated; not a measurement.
{"formula": "Ca4Sb2Te", "space_group": "I-42d", "property": "lattice thermal conductivity", "of": {"temperature_K": 600}, "method": {"name": "the phonons' Boltzmann equation with three-phonon, four-phonon and isotope scattering, and wave-like tunnelling between branches, on forces from r²SCAN+rVV10", "program": "The DFT code, phono3py 4.13 and FourPhonon 1.3, with our own scripts for the force constants", "known_error": "In our test of r²SCAN near 300 K on 7 crystals with such strongly damped phonons, it was typically a factor of 1.4 from the measured value, and mostly too low."}, "notes": ["The crystal is taken as perfectly ordered, and any mixing of its elements on one kind of site, as in a solid solution, would usually lower the conductivity, and greatly if their masses differ widely.", "The conductivity is a mean over directions, for the perfect lattice as it is at 0 K, whether or not that survives to this temperature.", "The force constants were fitted to the forces in 100 randomly displaced supercells, with Born charges found by perturbation theory with r²SCAN.", "The strongest bonds set the cubic forces' share, which says little of a loosely held atom.", "The carriers' medians are weighted by the heat that each mode carries, and that of the free path needn't be the product of the other two. These medians follow whichever modes still carry the heat, so more scattering can raise them.", "Branches are counted from the lowest at each wavevector.", "The phonons' mesh has 686 wavevectors, and a listed mode's share of the heat is that of all its equivalent wavevectors together. The modes nearest Γ also stand for the longer waves that the mesh misses, so their shares, and those of the lowest frequencies, depend on the mesh.", "Tunnelling between branches is in the conductivity, and is left out of the shares of the heat and of the medians.", "Wavevectors q are in the reciprocal axes of the conventional cell.", "The values leave out spin–orbit coupling.", "The remaining notes are on the crystal's structure and ground state.", "The gap in r²SCAN+rVV10 is typically 20 to 30% too narrow, by our tests.", "With spin–orbit coupling a gap in r²SCAN+rVV10 is usually too narrow, so it needn't be nearer the real one than the gap without."], "caution": "Some of these results are doubtful; see the notes after them.", "structure": {"cell": {"a": 9.439, "c": 9.434}, "sites": [["Ca", "16e", 0.0753, 0.1745, 0.3075], ["Sb", "8d", 0.3686, 0.25, 0.125], ["Te", "4a", 0, 0, 0]], "relaxed_in": "r²SCAN+rVV10", "starting_structure": "a calculated one from the Alexandria database"}, "values": {"conductivity_W_per_m_K": 0.97, "conductivity_by_axis_W_per_m_K": {"a": 0.93, "b": 0.93, "c": 1.0}, "isotopically_pure_conductivity_W_per_m_K": 0.97, "conductivity_in_100_nm_grains_W_per_m_K": 0.84, "conductivity_by_axis_within_one_100_nm_grain_W_per_m_K": {"a": 0.81, "b": 0.81, "c": 0.91}, "frequency_below_which_heat_is_carried_in_100_nm_grains_cm-1": {"50%": 47, "90%": 126}, "percent_of_heat_by_the_lowest_three_branches_in_100_nm_grains": 74, "lattice_thermal_diffusivity_mm2_per_s": 0.7, "isochoric_heat_capacity_MJ_per_m3_K": 1.37, "heat_carriers": {"median_free_path_nm": 11, "median_speed_km_per_s": 2.3, "median_lifetime_ps": 3.8, "percent_of_heat_capacity_that_carries_half_the_heat": 1.0}, "frequency_below_which_heat_is_carried_cm-1": {"50%": 42, "90%": 99}, "percent_of_heat_by_frequency_cm-1": {"0 to 20": 15, "20 to 40": 32, "40 to 60": 27, "60 to 80": 9, "80 to 100": 7, "100 to 120": 1, "120 to 140": 1, "140 to 160": 3, "over 160": 5}, "percent_of_heat_by_branch": {"1": 28, "2": 24, "3": 25, "4": 2, "5": 1, "6": 1, "7 to 42": 18}, "modes_that_carry_the_most_heat": [{"branch": 3, "at": "q = (1/7, 0, 1/7)", "equivalent_wavevectors": 8, "frequency_cm-1": 30, "speed_km_per_s": 4.1, "lifetime_ps": 8.8, "percent_of_heat": 3.6}, {"branch": 3, "at": "q = (1/7, 0, 0)", "equivalent_wavevectors": 4, "frequency_cm-1": 23, "speed_km_per_s": 4.5, "lifetime_ps": 11, "percent_of_heat": 3.2}, {"branch": 2, "at": "q = (1/7, 0, 0)", "equivalent_wavevectors": 4, "frequency_cm-1": 12, "speed_km_per_s": 2.3, "lifetime_ps": 40, "percent_of_heat": 3.1}, {"branch": 1, "at": "q = (1/7, 0, 0)", "equivalent_wavevectors": 4, "frequency_cm-1": 12, "speed_km_per_s": 2.3, "lifetime_ps": 37, "percent_of_heat": 2.9}, {"branch": 3, "at": "q = (1/7, 1/7, 1/7)", "equivalent_wavevectors": 8, "frequency_cm-1": 36, "speed_km_per_s": 3.9, "lifetime_ps": 7.9, "percent_of_heat": 2.7}, {"branch": 1, "at": "q = (1/7, 0, 1/7)", "equivalent_wavevectors": 8, "frequency_cm-1": 17, "speed_km_per_s": 2.3, "lifetime_ps": 20, "percent_of_heat": 2.7}, {"branch": 3, "at": "q = (2/7, 1/7, 1/7)", "equivalent_wavevectors": 16, "frequency_cm-1": 51, "speed_km_per_s": 3.7, "lifetime_ps": 3.7, "percent_of_heat": 1.9}, {"branch": 3, "at": "q = (1/7, 1/7, 0)", "equivalent_wavevectors": 4, "frequency_cm-1": 30, "speed_km_per_s": 4.1, "lifetime_ps": 8.4, "percent_of_heat": 1.8}], "heat_capacity_weighted_anharmonic_linewidth_percent_of_frequency": 4.3, "cubic_forces_at_classical_thermal_displacements_percent_of_harmonic": 26, "four_phonon_percent_of_heat_carrying_phonons_scattering": 10, "tunnelling_percent_of_conductivity": 25}, "ground_state": {"method": "r²SCAN+rVV10", "program": "dft", "energy_above_hull_meV_per_atom": 0, "magnetic_order": "none"}, "notes_on_the_results": {"notes": ["The conductivity would be 9% higher without four-phonon scattering, and unchanged in the relaxation-time approximation.", "Our own correction for the longest sound waves, which phono3py's mesh samples poorly, gives 9% of the conductivity.", "The grains' walls are taken to scatter every phonon. The conductivity in grains includes 0.24 W/(m K) of tunnelling, which was calculated again with the walls' scattering added to the modes' widths. The values by axis within one grain include tunnelling.", "Tunnelling isn't calculated again for the mean values without four-phonon scattering and with one isotope of each element, but is held at 0.24 W/(m K).", "By the fitted force constants, the lowest optical mode at Γ is 75 cm⁻¹, moving the atoms mostly perpendicular to c, with 56% of its kinetic energy on Te, 23% on Sb and 22% on Ca; and the lowest mode of the waves that double the cell, at q = (1/2, 1/2, 0), is 51 cm⁻¹, moving the atoms mostly along c, with 40% of its kinetic energy on Sb, 33% on Te and 27% on Ca. A mode can be low because its atoms are heavy, so these shares needn't show which atom is held most loosely.", "At 600 K its phonons are strongly damped. Heat then also shifts their frequencies, which is left out, and can change the value by a third or more.", "A separate calculation of its harmonic spectrum, by frozen waves, found no imaginary mode at its own wavevectors."]}, "run_times": {"this_property": ["Drawing of randomly displaced supercells: 1 s on 4 vCPUs (Intel Xeon).", "r²SCAN+rVV10 single point, 104 runs: from 8 s (42 atoms, 4 k-points) to 59 s (70 atoms, 12 k-points) on 16 vCPUs, summing to 33 min.", "r²SCAN DFPT permittivity and Born charges with their ground state (14 atoms, 32 k-points, further k-points of its own for the field's response): 23 s on 16 vCPUs (AMD EPYC).", "phono3py and FourPhonon, phonon Boltzmann transport with three-phonon scattering and randomly sampled four-phonon processes, after a fit of force constants to given forces (14 atoms, 686 three-phonon q-points): 4.6 min on 16 vCPUs (AMD EPYC).", "Together these used 10 vCPU-hours."]}}